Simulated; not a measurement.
{"formula": "Ba3NiNb2O9", "space_group": "P-3m1", "property": "electric field gradients and quadrupole couplings", "method": {"name": "r²SCAN+U (U = 2.4 eV on Ni)", "program": "our DFT code", "known_error": "In our tests on 74 crystals, none a known magnet or with a U, 83 quadrupole couplings lay typically 10% from the measured ones, but small ones can be far off, and in four salts with nearly degenerate d orbitals Fe's Mössbauer splittings were mostly 1.6 to 3 times too large."}, "notes": ["The gradients are for atoms at rest. Vzz is the tensor's principal value of largest size. A coupling is the size of eQVzz/h, for the isotope's tabulated quadrupole moment Q (Stone, IAEA, INDC(NDS)-0833, 2021). A site's number counts its element's sites in the structure's order.", "The gradient at Ni is less sure than the known error says. In our repeats of gradients over 0.3 × 10²¹ V/m² that passed our other checks, our DFT code's and VASP's sizes differed by over a quarter at 17 of 48 sites of Ni and 12 of 44 of Ir, against 4% of all others.", "The gradients are those of the magnetic state, whose order, uneven filling of the orbitals or slight distortion can give a site a gradient or an asymmetry that the structure's symmetry forbids. Where it makes a site's atoms differ, the largest is given. An NQR line leaves out the hyperfine field of that order, which would split it.", "The remaining notes are on the crystal's structure and ground state.", "In our tests on oxides of divalent Mn or Ni, the gap in r²SCAN with a U was mostly too narrow, by up to 1.8 eV.", "r²SCAN+U can choose the wrong magnetic order, or give one to a crystal that really has none."], "values": {"sites": {"Ba1": {"Vzz_1e21_V_per_m2": -0.4, "asymmetry": 0.0, "isotope": "137Ba", "quadrupole_coupling_size_MHz": 2.3, "highest_NQR_line_MHz": 1.15}, "Ba2": {"Vzz_1e21_V_per_m2": 0.48, "asymmetry": 0.0, "isotope": "137Ba", "quadrupole_coupling_size_MHz": 2.74, "highest_NQR_line_MHz": 1.37}, "Ni": {"Vzz_1e21_V_per_m2": 0.069, "asymmetry": 0.09, "isotope": "61Ni", "quadrupole_coupling_size_MHz": 0.271, "highest_NQR_line_MHz": 0.136}, "Nb": {"Vzz_1e21_V_per_m2": 0.85, "asymmetry": 0.02, "Vzz_axis": "along c", "isotope": "93Nb", "quadrupole_coupling_size_MHz": 6.57, "highest_NQR_line_MHz": 1.09}, "O1": {"Vzz_1e21_V_per_m2": 1.98, "asymmetry": 0.05, "isotope": "17O", "quadrupole_coupling_size_MHz": 1.23, "highest_NQR_line_MHz": 0.368}, "O2": {"Vzz_1e21_V_per_m2": 2.02, "asymmetry": 0.01, "isotope": "17O", "quadrupole_coupling_size_MHz": 1.25, "highest_NQR_line_MHz": 0.375}}}, "structure": {"cell": {"a": 5.767, "c": 7.084}, "sites": [["Ba", "1a", 0, 0, 0], ["Ba", "2d", "1/3", "2/3", 0.3356], ["Ni", "1b", 0, 0, 0.5], ["Nb", "2d", "1/3", "2/3", 0.8214], ["O", "3e", 0.5, 0, 0], ["O", "6i", 0.1714, 0.8286, 0.6741]], "relaxed_in": "r²SCAN+U (U = 2.4 eV on Ni)", "starting_structure": "a calculated one from the Open Quantum Materials Database"}, "ground_state": {"method": "r²SCAN+U", "program": "our DFT code", "energy_above_hull_meV_per_atom": 0, "magnetic_order": "antiferromagnetic"}, "notes_on_the_results": {"notes": ["By Löwdin's projections, Nb's d orbitals hold 3.10 electrons, and dxy + dx²−y² − (dxz + dyz)/2 − dz² is +0.01, with z along the axis of Vzz. These counts move charge from anions to cations, so they compare only between sites with like neighbours, and to about 0.03 electron. A positive imbalance makes Vzz more positive, but uneven p orbitals, which aren't counted, often outweigh it."]}, "run_times": {"this_property": ["Our DFT code, r²SCAN+U single point with electric field gradients (30 atoms, 144 k-points, spin-polarised): 20 s on 16 vCPUs (AMD EPYC).", "Our DFT code, r²SCAN+U single point (30 atoms, 144 k-points, spin-polarised): 29 s on 16 vCPUs (AMD EPYC).", "Together these used 13 vCPU-minutes."]}}